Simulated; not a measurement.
{"material": "amorphous SiO₂/largely crystalline HfO₂ with an oxide layer of 75% Li and 25% Sr", "family": "dipole layers between amorphous silica and largely crystalline hafnia", "design": {"dopant": "Sr", "codopant": "Li", "share": 75}, "added_cations_1e14_per_cm2": {"Li": 5.44, "Sr": 1.81}, "method": "Learned potentials made this structure. NEP89 quenched the two films, and PET-MAD relaxed them, and then, with every mass set to 25 u, melted the middle of the stack at 5000 K, held it at 3200 K for 4.5 ps, cooled it to 1400 K in 9 ps and then to 100 K, and relaxed it. r²SCAN at 500 eV (PAW, Γ point, dipole correction) then relaxed it for up to 12 steps, towards 0.12 eV/Å. Atoms tagged 0 stayed where the potentials put them, and those tagged 2 moved as one body. The undoped stacks' and crystalline oxides' values were calculated beforehand in the DFT code, with the same PAW files. A threshold shift is the vacuum step of a blank, which is the same stack with a layer of HfO₂, less this stack's.", "check_against_measurements": "This method missed its check: for six elements, differences between mean shifts were 0.32 V off, where 0.25 was allowed and predicting no change gives 0.44. That supports a large change's direction, and not its size. The other quantities are unchecked. No measured shift was compared for Li. Measured with Sr alone, in other stacks: the most negative of five caps of unknown dose (Kirsch et al., Applied Physics Letters, 2008), whose shifts were 0.25 to 0.6 V in size (Sivasubramani et al., VLSI Symposium 2007).", "limits": "There is no silicon channel, gate metal or fixed charge, and the layer was put at the interface by hand. The potentials have no explicit long-range electrostatics. PET-MAD's energies favour large dipoles more than r²SCAN's do, so it probably exaggerates differences between layers. The slab's free faces can set its gap. The melt's height is fixed by an assumed volume for each oxide, which the added thickness mostly repeats.", "note": "This is one small glass. Its step scatters from glass to glass by 0.6 to 1.2 V, depending on the layer, so only the mean of many is a prediction. A state's shares are as the DFT code divides it among the atoms, and another division would give other shares.", "zero_of_the_shifts": "The blank only adds HfO₂ to HfO₂, which should shift nothing, yet its vacuum step lies 0.26 ± 0.05 V from that of the stack with no layer, for an unknown cause. So the zero of these shifts is unsure by about that much, and those from the blank were mostly more negative than the measured ones.", "threshold_shift_of_all_cells_V": {"mean": -1.035, "standard_error": 0.076, "cells": 128, "mean_from_the_stack_with_no_layer": -0.77}, "r2SCAN": {"vacuum_step_hafnia_less_silica_eV": -0.051, "slab_gap_eV": 4.045, "highest_filled_state_shares": {"Si": 0.01, "O": 0.94, "Hf": 0.05, "Sr": 0.0, "Li": 0.0}, "lowest_empty_state_shares": {"Si": 0.01, "O": 0.4, "Hf": 0.59, "Sr": 0.0, "Li": 0.0}, "threshold_shift_V": -1.565, "largest_force_left_eV_per_angstrom": 0.113, "dopants": {"Li": {"effective_coordination_number": 2.95, "oxygen_bond_angstrom": 1.964, "share_of_its_oxygens_on_Si": 0.5, "share_of_its_oxygens_on_Hf": 0.65}, "Sr": {"effective_coordination_number": 5.18, "oxygen_bond_angstrom": 2.548, "share_of_its_oxygens_on_Si": 0.92, "share_of_its_oxygens_on_Hf": 0.5}}, "Si_O_Si_bridges": 42, "oxygens_on_one_Si": 12, "O_O_bonds": 0}, "structure_from_the_learned_potentials": {"cell_angstrom": [10.5, 10.5, 28.0], "elements": "Si O Si O O O O O O Si O O O O Si Si O Si O Si O O O O Si O Si Si O O Si O O Si Si Si O O O Si O Si O O O Si Si Si Si O O O O O O O O O O O Si Si O O Si O O Si O O O O Hf O O O O O O O O O O O Hf Hf Hf O Hf O O O O O Hf Hf O O Hf O Hf O O O Hf O O O O Hf Hf O O Hf O O O O Hf Hf O O Hf Hf O O Hf O O Hf O O O Hf Hf O O O Hf O Hf O Hf O O Sr O O O Sr Li Li O Li Li Li Li", "tags": "1110101011001010111000011000011000001001101011011110011011100010000111001111212221121112122211122121222212112221222121112112111221111221122122221111111111111", "positions_angstrom": [[4.484, 10.303, 13.091], [10.189, 1.228, 10.396], [0.645, 8.931, 13.224], [9.895, 1.526, 6.33], [7.676, 3.03, 14.187], [2.95, 8.216, 5.608], [1.665, 7.909, 18.037], [3.954, 6.67, 9.033], [9.917, 2.42, 12.76], [9.868, 0.978, 12.012], [7.539, 0.433, 5.562], [5.524, 9.154, 5.533], [1.33, 7.871, 12.101], [8.316, 4.594, 7.974], [7.303, 9.857, 11.612], [4.426, 3.384, 8.856], [3.233, 6.046, 13.599], [7.189, 4.772, 9.166], [1.991, 2.35, 10.647], [0.412, 2.685, 6.873], [1.203, 8.597, 7.52], [1.874, 0.763, 8.498], [1.94, 2.366, 6.457], [7.119, 6.36, 9.557], [6.486, 7.218, 10.803], [10.326, 4.081, 6.308], [7.068, 9.426, 6.003], [8.041, 10.284, 8.603], [0.317, 2.795, 8.502], [5.421, 8.356, 10.203], [3.229, 4.423, 13.893], [9.375, 7.399, 7.554], [2.1, 6.208, 7.102], [9.219, 7.242, 5.936], [4.06, 9.236, 6.263], [2.875, 1.327, 7.308], [9.831, 2.778, 15.353], [3.12, 4.274, 8.528], [8.546, 5.795, 5.611], [9.279, 3.429, 13.972], [4.376, 0.744, 14.412], [1.636, 7.568, 6.33], [7.45, 10.378, 10.066], [5.764, 4.244, 8.503], [7.596, 3.817, 10.375], [3.41, 2.294, 11.444], [8.265, 1.59, 6.439], [4.128, 8.238, 9.266], [1.49, 7.727, 10.5], [4.561, 2.8, 10.381], [9.585, 4.988, 13.781], [0.289, 7.352, 5.403], [3.415, 0.221, 6.264], [7.536, 8.257, 11.53], [2.758, 8.663, 10.053], [9.588, 9.929, 8.267], [4.537, 4.099, 14.788], [5.956, 10.325, 12.356], [8.473, 0.25, 12.301], [7.849, 1.303, 8.017], [10.303, 8.498, 8.317], [2.657, 5.803, 8.577], [1.644, 6.213, 9.828], [7.112, 9.356, 7.635], [8.732, 4.411, 6.43], [4.313, 8.902, 7.814], [8.168, 8.371, 5.402], [1.012, 1.717, 9.535], [0.518, 10.479, 12.564], [0.08, 8.238, 9.877], [4.19, 2.051, 7.953], [7.878, 3.098, 5.937], [3.022, 9.284, 18.323], [4.256, 7.862, 18.698], [6.215, 5.623, 16.844], [9.19, 0.583, 16.542], [0.941, 4.054, 22.597], [6.679, 0.366, 16.008], [4.442, 4.054, 22.597], [0.942, 9.303, 22.598], [9.694, 1.645, 20.588], [4.108, 0.572, 18.66], [5.737, 2.565, 16.895], [7.942, 9.302, 22.597], [7.939, 9.255, 16.626], [2.822, 7.635, 15.023], [4.74, 4.4, 16.759], [4.444, 9.303, 22.597], [2.726, 6.206, 18.382], [6.193, 9.62, 20.778], [6.191, 1.647, 20.588], [9.694, 9.62, 20.777], [1.106, 0.336, 18.86], [9.644, 8.224, 16.878], [9.476, 7.011, 15.291], [2.692, 8.152, 22.168], [4.439, 6.863, 22.535], [1.658, 9.274, 14.432], [9.693, 2.903, 22.17], [0.833, 5.518, 18.948], [4.443, 5.488, 21.067], [7.945, 4.053, 22.598], [7.945, 6.861, 22.538], [4.444, 1.613, 22.544], [6.182, 6.764, 18.471], [2.692, 4.372, 20.779], [7.96, 5.601, 18.978], [4.592, 5.422, 18.958], [9.694, 4.367, 20.775], [6.193, 2.903, 22.171], [9.694, 8.152, 22.169], [3.596, 0.798, 12.026], [0.943, 6.861, 22.542], [4.444, 0.241, 21.072], [2.687, 6.898, 20.584], [2.98, 3.983, 17.826], [0.944, 1.612, 22.543], [1.813, 3.889, 14.374], [7.806, 2.09, 16.061], [9.714, 1.183, 18.412], [2.694, 1.65, 20.589], [8.018, 0.386, 18.988], [9.581, 4.56, 18.304], [2.693, 2.905, 22.172], [0.469, 2.863, 18.325], [9.656, 5.37, 16.587], [2.389, 2.188, 18.461], [6.194, 4.37, 20.779], [6.194, 6.896, 20.586], [4.647, 0.688, 16.379], [8.407, 2.838, 17.86], [6.844, 8.515, 18.011], [2.798, 1.569, 16.628], [7.944, 0.238, 21.07], [0.942, 5.49, 21.068], [3.435, 6.267, 16.472], [4.054, 8.778, 13.411], [7.943, 1.611, 22.54], [0.944, 0.24, 21.071], [7.68, 7.915, 15.253], [7.945, 5.487, 21.068], [9.696, 6.896, 20.586], [6.193, 8.153, 22.168], [2.694, 9.624, 20.78], [5.802, 6.228, 11.833], [6.215, 3.97, 12.42], [3.664, 9.347, 16.416], [3.571, 3.499, 12.521], [1.064, 6.75, 15.034], [1.379, 1.394, 14.725], [0.893, 5.66, 13.451], [6.632, 1.88, 18.802], [9.781, 8.292, 13.677], [4.436, 7.127, 12.633], [0.605, 4.568, 15.615], [8.744, 2.637, 9.481], [10.366, 7.643, 18.535]]}, "structure_after_r2SCAN": {"cell_angstrom": [10.5, 10.5, 28.0], "elements": "Si O Si O O O O O O Si O O O O Si Si O Si O Si O O O O Si O Si Si O O Si O O Si Si Si O O O Si O Si O O O Si Si Si Si O O O O O O O O O O O Si Si O O Si O O Si O O O O Hf O O O O O O O O O O O Hf Hf Hf O Hf O O O O O Hf Hf O O Hf O Hf O O O Hf O O O O Hf Hf O O Hf O O O O Hf Hf O O Hf Hf O O Hf O O Hf O O O Hf Hf O O O Hf O Hf O Hf O O Sr O O O Sr Li Li O Li Li Li Li", "tags": "1110101011001010111000011000011000001001101011011110011011100010000111001111212221121112122211122121222212112221222121112112111221111221122122221111111111111", "positions_angstrom": [[4.588, 10.202, 13.03], [10.273, 1.143, 10.39], [0.793, 8.797, 13.242], [9.895, 1.526, 6.33], [7.899, 2.879, 14.168], [2.95, 8.216, 5.608], [1.981, 7.594, 17.871], [3.954, 6.67, 9.033], [10.106, 2.295, 12.729], [10.021, 0.85, 12.009], [7.539, 0.433, 5.562], [5.524, 9.154, 5.533], [1.426, 7.754, 12.082], [8.316, 4.594, 7.974], [7.408, 9.81, 11.6], [4.426, 3.384, 8.856], [3.4, 5.903, 13.552], [7.187, 4.77, 9.164], [2.059, 2.324, 10.642], [0.412, 2.685, 6.873], [1.203, 8.597, 7.52], [1.874, 0.763, 8.498], [1.94, 2.366, 6.457], [7.126, 6.371, 9.486], [6.524, 7.205, 10.758], [10.326, 4.081, 6.308], [7.068, 9.426, 6.003], [8.041, 10.284, 8.603], [0.317, 2.795, 8.502], [5.435, 8.344, 10.199], [3.432, 4.292, 13.864], [9.375, 7.399, 7.554], [2.1, 6.208, 7.102], [9.219, 7.242, 5.936], [4.06, 9.236, 6.263], [2.875, 1.327, 7.308], [10.074, 2.625, 15.313], [3.12, 4.274, 8.528], [8.546, 5.795, 5.611], [9.495, 3.287, 13.956], [4.525, 0.588, 14.378], [1.636, 7.568, 6.33], [7.486, 10.39, 10.071], [5.764, 4.244, 8.503], [7.622, 3.838, 10.379], [3.507, 2.224, 11.41], [8.265, 1.59, 6.439], [4.14, 8.234, 9.266], [1.504, 7.7, 10.482], [4.623, 2.736, 10.33], [9.789, 4.844, 13.735], [0.289, 7.352, 5.403], [3.415, 0.221, 6.264], [7.623, 8.216, 11.445], [2.756, 8.655, 10.022], [9.588, 9.929, 8.267], [4.792, 3.938, 14.672], [6.078, 10.277, 12.347], [8.615, 0.14, 12.29], [7.849, 1.303, 8.017], [10.303, 8.498, 8.317], [2.657, 5.803, 8.577], [1.636, 6.196, 9.804], [7.112, 9.356, 7.635], [8.732, 4.411, 6.43], [4.313, 8.902, 7.814], [8.168, 8.371, 5.402], [1.047, 1.722, 9.539], [0.659, 10.335, 12.55], [0.095, 8.234, 9.875], [4.19, 2.051, 7.953], [7.878, 3.098, 5.937], [3.318, 8.971, 18.237], [4.549, 7.538, 18.587], [6.562, 5.322, 16.712], [9.502, 0.352, 16.406], [1.298, 3.696, 22.481], [6.952, 0.118, 15.928], [4.8, 3.697, 22.482], [1.299, 8.946, 22.482], [10.051, 1.287, 20.472], [4.452, 0.25, 18.52], [6.035, 2.311, 16.786], [8.3, 8.945, 22.481], [8.188, 9.037, 16.638], [3.02, 7.459, 15.02], [5.051, 4.147, 16.664], [4.801, 8.945, 22.482], [3.055, 5.9, 18.271], [6.55, 9.263, 20.662], [6.548, 1.29, 20.472], [10.051, 9.262, 20.661], [1.456, 0.007, 18.748], [9.904, 8.015, 16.855], [9.685, 6.812, 15.279], [3.049, 7.795, 22.052], [4.796, 6.505, 22.419], [1.831, 9.123, 14.427], [10.051, 2.546, 22.054], [1.174, 5.191, 18.837], [4.8, 5.13, 20.952], [8.302, 3.696, 22.482], [8.302, 6.504, 22.422], [4.801, 1.256, 22.429], [6.531, 6.438, 18.366], [3.05, 4.014, 20.663], [8.294, 5.279, 18.873], [4.951, 5.097, 18.817], [10.051, 4.01, 20.659], [6.55, 2.545, 22.055], [10.051, 7.794, 22.053], [3.701, 0.723, 11.98], [1.3, 6.504, 22.426], [4.801, -0.117, 20.956], [3.044, 6.541, 20.468], [3.301, 3.699, 17.747], [1.301, 1.255, 22.428], [2.043, 3.726, 14.378], [8.076, 1.849, 15.996], [10.063, 0.855, 18.284], [3.052, 1.293, 20.474], [8.382, 0.003, 18.84], [9.912, 4.242, 18.213], [3.05, 2.547, 22.056], [0.804, 2.542, 18.209], [9.935, 5.151, 16.551], [2.718, 1.918, 18.39], [6.551, 4.013, 20.664], [6.551, 6.538, 20.47], [4.93, 0.412, 16.328], [8.715, 2.519, 17.814], [7.06, 8.236, 17.96], [3.093, 1.308, 16.567], [8.301, -0.12, 20.954], [1.3, 5.132, 20.952], [3.716, 5.978, 16.349], [4.163, 8.671, 13.284], [8.3, 1.254, 22.424], [1.302, -0.118, 20.955], [7.89, 7.681, 15.287], [8.302, 5.129, 20.952], [10.053, 6.538, 20.47], [6.55, 7.795, 22.052], [3.051, 9.266, 20.665], [5.886, 6.191, 11.787], [6.396, 3.995, 12.541], [3.944, 9.061, 16.314], [3.714, 3.43, 12.46], [1.271, 6.577, 14.988], [1.608, 1.213, 14.737], [1.098, 5.511, 13.393], [7.017, 1.611, 18.719], [9.932, 8.151, 13.691], [4.444, 7.025, 12.508], [0.882, 4.431, 15.584], [8.762, 2.636, 9.54], [10.689, 7.3, 18.446]]}, "run_times": ["melt and quench of 2 cells with the learned potential PET-MAD, 64 runs (157 atoms): 3,216 to 5,076 s each on 4 vCPUs (AMD EPYC).", "r²SCAN relaxation, 128 runs (157 atoms): 80 to 782 s each on 16 vCPUs (AMD EPYC, Intel Xeon).", "HSE06 single point, 4 runs (157 atoms): 375 to 654 s each on 16 vCPUs (AMD EPYC)."]}